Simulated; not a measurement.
{"formula": "Y7IrS5", "space_group": "Cmc2_1", "property": "relaxed structure and formation energy", "method": {"name": "r²SCAN", "program": "dft", "known_error": "On compounds other than oxides and halides in our tests, it missed measured formation enthalpies by 0.06 eV per atom and volumes by 1.6% on average. Its competing phases and elements may have used any of our builds. Put on one zero, their energies agreed within 0.13 meV per atom in nine of ten, but about one magnetic run in fifty ended in another state."}, "notes": ["A learned potential took the relaxation's first steps, and DFT finished it. No distortion of lower symmetry was looked for, except any that an order of spins or orbitals brings, so the crystal may be unstable against one.", "The values with spin–orbit coupling rest on a further run, with no atom moved and the spins started along c. All the others leave it out.", "The hull is built from a list of measured and predicted phases of these elements, in the same method. Most of those were relaxed by a learned potential and then loosely by DFT, which in a few left the potential's cell as it was.", "In our tests the cohesive energies of 22 transition metals missed by 0.4 eV per atom on average, and a compound carries its elements' errors in proportion.", "The states at the Fermi level are averaged over about 0.1 eV.", "A label such as Y1 counts that element's sites, in the structure's order.", "The formation energy is relative to hcp Y (ferromagnetic in r²SCAN, unlike the real metal; the moments lower that metal by about 40 meV per Y atom), fcc Ir and orthorhombic S₈.", "Our list of phases has no other structure of this formula, so none was compared."], "caution": "Some of these results are doubtful; see the notes after them.", "structure": {"cell": {"a": 3.858, "b": 12.922, "c": 23.509}, "sites": [["Y", "4a", 0, 0.041, 0], ["Y", "4a", 0, 0.1293, 0.2827], ["Y", "4a", 0, 0.1469, 0.7115], ["Y", "4a", 0, 0.2985, 0.0696], ["Y", "4a", 0, 0.3126, 0.9286], ["Y", "4a", 0, 0.3965, 0.3664], ["Y", "4a", 0, 0.4194, 0.6412], ["Ir", "4a", 0, 0.3054, 0.4881], ["S", "4a", 0, 0.043, 0.3887], ["S", "4a", 0, 0.0573, 0.6071], ["S", "4a", 0, 0.2165, 0.177], ["S", "4a", 0, 0.2335, 0.8194], ["S", "4a", 0, 0.4887, 0.2509]], "relaxed_in": "r²SCAN", "before_relaxation": {"source": "a calculated one from the Alexandria database", "space_group": "Cmc2_1", "cell": {"a": 3.863, "b": 12.938, "c": 23.567}, "sites": [["Y", "4a", 0, 0.0382, 0], ["Y", "4a", 0, 0.1325, 0.2843], ["Y", "4a", 0, 0.1454, 0.7122], ["Y", "4a", 0, 0.2984, 0.0701], ["Y", "4a", 0, 0.3097, 0.9278], ["Y", "4a", 0, 0.4009, 0.3648], ["Y", "4a", 0, 0.4175, 0.6407], ["Ir", "4a", 0, 0.3058, 0.4925], ["S", "4a", 0, 0.0459, 0.39], ["S", "4a", 0, 0.0567, 0.6074], ["S", "4a", 0, 0.218, 0.1776], ["S", "4a", 0, 0.2302, 0.8199], ["S", "4a", 0, 0.4916, 0.2509]]}}, "values": {"formation_energy_eV_per_atom": -1.921, "energy_above_hull_meV_per_atom": 2, "cohesive_energy_eV_per_atom": 5.82, "band_gap_eV": 0.0, "states_at_fermi_level_per_eV_per_atom": 0.38, "unenhanced_sommerfeld_coefficient_mJ_per_K2_per_mol_of_atoms": 0.89, "density_g_per_cm3": 5.52, "volume_Å3_per_atom": 22.54, "magnetic_order": "ferromagnetic", "kind_of_order_is_decided_in_this_method": false, "net_moment_μB_per_formula_unit": 0.32, "formation_energy_with_spin_orbit_eV_per_atom": -1.918, "band_gap_with_spin_orbit_eV": 0.0, "states_at_fermi_level_with_spin_orbit_per_eV_per_atom": 0.38, "dimensions_of_bonding": 3, "is_polar": true, "nearest_neighbours_Å": {"Y–S": 2.71, "Y–Ir": 2.78}, "neighbours": {"Y1": "2 Ir at 2.78 Å and 2 S at 2.82 and 2.83 Å", "Y2 and Y3": "6 S at 2.71 to 2.77 Å [YS₆ octahedron]", "Y4": "3 S (1 at 2.74 and 2 at 2.82 Å), 2 Ir at 3.03 Å and 1 Y at 3.32 Å", "Y5": "3 S (1 at 2.76 and 2 at 2.84 Å), 2 Ir at 2.83 Å and 3 Y (1 at 3.32 and 2 at 3.63 Å)", "Y6": "5 S (2 at 2.75, 2 at 2.79 and 1 at 2.97 Å), 1 Ir at 3.09 Å and 2 Y at 3.63 Å", "Y7": "5 S (2 at 2.74, 2 at 2.75 and 1 at 2.84 Å) [YS₅ square pyramid]", "Ir": "7 Y at 2.78 to 3.09 Å", "S1, S2 and S4": "6 Y at 2.71 to 2.84 Å", "S3": "6 Y (1 at 2.73 and 5 at 2.74 Å)", "S5": "6 Y at 2.75 to 2.97 Å"}, "shortest_distances_of_other_pairs_Å": {"Ir–Ir": 3.86}, "lowest_mixture_of_other_formulas": [{"formula": "Y6IrS4", "space_group": "Cmcm", "share_of_atoms": 0.846, "formation_energy_eV_per_atom": -1.86, "structure_is_by_analogy": true}, {"formula": "YS", "space_group": "Fm-3m", "share_of_atoms": 0.154, "formation_energy_eV_per_atom": -2.264, "structure_is_from": "the Materials Project"}], "energy_above_that_mixture_meV_per_atom": 2}, "notes_on_the_results": {"notes": ["Through its 2 to 6 S, each Y shares edges with 0 to 12 Y, and corners with 6 to 10 Y (Y–S–Y 82 to 179°). That count leaves out Ir.", "The magnetic order is undecided, since a rougher run with opposed spins, which are slight within the atomic spheres, ended near or below parallel spins and wasn't followed up. DFT often gives a metal weak moments that the real one lacks, so this one's may not be real."]}, "run_times": {"relaxation_and_ground_state": ["The learned potential PET-MAD, first guess at the structure, which DFT may not use (26 atoms): 16 s on 4 vCPUs (AMD EPYC).", "r²SCAN single point, 2 runs (26 atoms): 60 s (54 k-points, light settings) and 3.5 min (20 k-points, spin-polarised) on 4 vCPUs (Intel Xeon).", "r²SCAN single point, 15 runs (spin-polarised): from 30 s (26 atoms, 54 k-points, light settings) to 8.1 min (52 atoms, 40 k-points, light settings) on 16 vCPUs, summing to 21 min.", "r²SCAN relaxation (26 atoms, 80 k-points, spin-polarised, 7 steps): 3.6 min on 16 vCPUs (Intel Xeon).", "r²SCAN single point with band energies (26 atoms, 216 k-points, bands at 90 k-points, spin-polarised): 4.7 min on 16 vCPUs (Intel Xeon).", "r²SCAN single point with density of states (26 atoms, 54 k-points, 432-point k-mesh for the density of states, spin-polarised): 2.3 min on 16 vCPUs (Intel Xeon).", "r²SCAN+SOC single point with density of states (26 atoms, 54 k-points, 432-point k-mesh for the density of states): 5.0 min on 16 vCPUs (Intel Xeon).", "Together these used 10 vCPU-hours."]}}